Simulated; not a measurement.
{"formula": "Tl2BeBr4", "space_group": "P2_1/m", "property": "lattice thermal conductivity", "of": {"temperature_K": 600}, "method": {"name": "the phonons' Boltzmann equation with three-phonon, four-phonon and isotope scattering, and wave-like tunnelling between branches, on forces from r²SCAN+rVV10", "program": "The DFT code, phono3py 4.13 and FourPhonon 1.3, with our own scripts for the force constants", "known_error": "In our tests near 300 K, some in PBEsol, crystals that were too anharmonic for this method or had imaginary modes came out at 0.3 to 4 times the measured value."}, "notes": ["The crystal is taken as perfectly ordered, and any mixing of its elements on one kind of site, as in a solid solution, would usually lower the conductivity, and greatly if their masses differ widely.", "An element's sites are numbered in the order in which the structure lists them.", "Wavevectors q are in the reciprocal axes of the conventional cell.", "The vibrations are calculated without spin–orbit coupling, which can shift them with such heavy atoms.", "The remaining notes are on the crystal's structure and ground state.", "Without spin–orbit coupling, the gap in r²SCAN+rVV10 of a halide of Tl or Pb is typically about 10% too narrow.", "With spin–orbit coupling a gap in r²SCAN+rVV10 is usually too narrow, so it needn't be nearer the real one than the gap without."], "caution": "Some of these results are doubtful; see the notes after them.", "structure": {"cell": {"a": 6.712, "b": 7.054, "c": 9.334, "beta": 109.79}, "sites": [["Tl", "2e", 0.198, 0.25, 0.0308], ["Tl", "2e", 0.3166, 0.25, 0.5953], ["Be", "2e", 0.8187, 0.25, 0.2253], ["Br", "2e", 0.591, 0.25, 0.3455], ["Br", "2e", 0.6592, 0.25, 0.9749], ["Br", "4f", 0.0247, 0.0027, 0.2901]], "relaxed_in": "r²SCAN+rVV10", "starting_structure": "a guess, made by putting other elements into another crystal's structure, and relaxing or resizing it with learned potentials"}, "values": {"conductivity_W_per_m_K": null}, "ground_state": {"method": "r²SCAN+rVV10", "program": "dft", "energy_above_hull_meV_per_atom": 0, "magnetic_order": "none"}, "notes_on_the_results": {"notes": ["The conductivity isn't settled, since in displacements as large as thermal motion's at 600 K the cubic forces are 36.4% of the harmonic ones, and we trust force constants of the lattice at rest only up to 30%. The fitted force constants give no imaginary phonon.", "Its phonons' widths are on average 42.4% of their frequencies, counting none as over 100%, where we trust this perturbation theory only up to 8%. Without four-phonon scattering, whose calculated rates are unsure once they are so high, the mean width would be 17.2%. The solution itself came to 0.17 W/(m K), as a mean over directions. That and the figures below may be far off, and count as no values. In our tests, crystals that were too anharmonic mostly came out at 0.4 to 0.9 times their measured conductivities, but CuI at 4 times. The force constants were fitted to the forces in 100 randomly displaced supercells, with Born charges found by perturbation theory with r²SCAN.", "By direction, the solution came to 0.17 W/(m K) along a, 0.18 along b and 0.17 along c.", "The heat capacity is 1.37 MJ/(m³ K). In displacements as large as classical thermal motion's, the cubic forces are 36% of the harmonic ones. The strongest bonds set that figure, which says little of a loosely held atom. Over all the modes, most of which carry little heat, the phonons' widths are on average 42.4% of their frequencies, and would be 17.2% without four-phonon scattering. Four-phonon collisions make 41% of the scattering of those that carry the heat.", "Half of the heat is carried by phonons below 16 cm⁻¹, and nine tenths below 131, in a spectrum that reaches 516 and whose widest gap runs from 188 to 443. Half is carried by free paths of over 2.2 nm, in modes that hold 0.56% of the heat capacity. Half is carried by phonons that are faster than 1.1 km/s, and half by those that live longer than 1.8 ps. These medians follow whichever modes still carry the heat, so more scattering can raise them.", "By frequency, in steps of 20 cm⁻¹ from zero, the shares of the heat are 63, 8, 3, 6, 2, 3, 8, 0, 0 and 2%, with 5% above 200. By branch, counted from the lowest at each wavevector, the first 6 carry 23, 27, 16, 0, 1 and 1%, and the other 36 together 32%.", "These are the 8 modes with the largest shares of the heat on this mesh of 567 wavevectors, each with its number of equivalent wavevectors, its frequency, speed and lifetime, and their joint share: branch 2 at q = (0, 0, 1/7), ×2, 7 cm⁻¹, 1.6 km/s, 14 ps, 4.2%; branch 3 at q = (0, 0, 1/7), ×2, 13 cm⁻¹, 2.4 km/s, 5.5 ps, 3.9%; branch 3 at q = (1/9, 0, −1/7), ×2, 16 cm⁻¹, 2.2 km/s, 4.8 ps, 3.1%; branch 2 at q = (1/9, 0, −1/7), ×2, 7 cm⁻¹, 1.3 km/s, 12 ps, 2.8%; branch 3 at q = (0, 1/9, 1/7), ×4, 17 cm⁻¹, 2.0 km/s, 2.7 ps, 2.3%; branch 3 at q = (0, 1/9, 0), ×2, 13 cm⁻¹, 2.3 km/s, 3.5 ps, 2.2%; branch 1 at q = (0, 1/9, 1/7), ×4, 7 cm⁻¹, 1.3 km/s, 6.0 ps, 2.0%; branch 2 at q = (1/9, 0, 0), ×2, 9 cm⁻¹, 1.5 km/s, 6.9 ps, 2.0%. The modes nearest Γ also stand for the longer waves that the mesh misses, so their shares, and those of the lowest frequencies, depend on the mesh. The four-phonon rates are sampled at random, so the lifetime and share of a mode that is scattered mostly that way can be far off.", "It would be 31% higher without four-phonon scattering, the same with one isotope of each element, and the same by relaxation times. Tunnelling between modes gives 70% of it, or 0.12 W/(m K), which is left out of the shares of the heat above. Our own correction for the longest sound waves, which phono3py's mesh samples poorly, gives 5% of the conductivity. In grains of 100 nm, whose walls scatter every phonon, it is 0.17 W/(m K), or 100% as much. That includes 0.12 W/(m K) of tunnelling, which was calculated again with the walls' scattering added to the modes' widths. Of the heat in those grains, tunnelling aside, half is carried below 16 cm⁻¹ and nine tenths below 132, and the lowest three branches carry 65%. With tunnelling, the conductivity within such a grain is 0.16 W/(m K) along a, 0.18 along b and 0.17 along c. Tunnelling isn't calculated again for the mean values without four-phonon scattering and with one isotope of each element, but is held at 0.12 W/(m K).", "By the fitted force constants, the lowest optical mode at Γ is 23 cm⁻¹, moving the atoms mostly along b, with 51% of its kinetic energy on Br (29% on Br2 and 12% on Br3) and 48% on Tl (48% on Tl1); and the lowest mode of the waves that double the cell, at q = (1/2, 0, 0), is 12 cm⁻¹, moving the atoms mostly along b, with 63% of its kinetic energy on Tl (40% on Tl1 and 23% on Tl2) and 36% on Br (18% on Br3 and 14% on Br1). Under 40 cm⁻¹ the fit can be off by tens of cm⁻¹, and can hide a weak instability. A mode can be low because its atoms are heavy, so these shares needn't show which atom is held most loosely.", "At 600 K its phonons are strongly damped. Heat then also shifts their frequencies, which is left out, and can change the value by a third or more.", "A separate calculation of its harmonic spectrum, by frozen waves, found no imaginary mode at its own wavevectors.", "The remaining notes are on the crystal's structure and ground state.", "An estimate puts this formula's other structure higher. It rests on a stored DFT result in the DFT code's r²SCAN, shifted by a fit to the scale of the DFT code's r²SCAN+rVV10. Only the shift depends on a structure that a learned potential relaxed."]}, "run_times": {"this_property": ["Drawing of randomly displaced supercells: 1 s on 4 vCPUs (AMD EPYC).", "r²SCAN+rVV10 single point, 92 runs: from 4 s (56 atoms, 2 k-points) to 31 s (70 atoms, 6 k-points) on 16 vCPUs, summing to 19 min.", "r²SCAN+rVV10 single point, 12 runs: from 21 s (42 atoms, 2 k-points) to 32 s (70 atoms, 1 k-point) on 4 vCPUs (Intel Xeon), summing to 5.2 min.", "r²SCAN DFPT permittivity and Born charges with their ground state (14 atoms, 24 k-points, further k-points of its own for the field's response): 29 s on 16 vCPUs (Intel Xeon).", "phono3py and FourPhonon, phonon Boltzmann transport with three-phonon scattering and randomly sampled four-phonon processes, after a fit of force constants to given forces (14 atoms, 567 three-phonon q-points): 4.8 min on 16 vCPUs (AMD EPYC).", "Together these used 6.9 vCPU-hours."]}}